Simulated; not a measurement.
{"formula": "Yb5Sn3", "space_group": "P6_3/mcm", "property": "a calculation that gave no result", "of": {"calculation": "the analysis of the shells"}, "method": {"name": "the analysis of the shells, for the crystal as relaxed in r²SCAN", "program": "dft"}, "notes": ["The remaining notes are on the crystal's structure and ground state.", "r²SCAN binds trivalent Yb too weakly, by about 0.6 eV for each Yb atom beyond its usual error, and divalent YbCl₂ by 0.4, in our tests against measurement. It also puts Yb's filled 4f levels too high, which narrows the gap of a compound of divalent Yb or closes it."], "caution": "The crystal's structure or ground state is in some doubt; see the notes after the results.", "structure": {"cell": {"a": 9.1, "c": 6.723}, "sites": [["Yb", "4d", "1/3", "2/3", 0], ["Yb", "6g", 0.2756, 0, 0.25], ["Sn", "6g", 0.6225, 0, 0.25]], "relaxed_in": "r²SCAN", "starting_structure": "a calculated one from the Materials Project"}, "ground_state": {"method": "r²SCAN", "program": "dft", "energy_above_hull_meV_per_atom": 10, "magnetic_order": "ferrimagnetic", "kind_of_order_is_decided_in_this_method": false}, "notes_on_the_results": {"notes": ["The DFT code has no result, since this run didn't finish.", "The remaining notes are on the crystal's structure and ground state.", "The magnetic order is undecided, since the lowest states are too close to rank with confidence. DFT often gives a metal weak moments that the real one lacks, so this one's may not be real.", "Spin–orbit coupling takes the ground state's density of states at the Fermi level from 2.57 to 5.51 per eV per atom. So large a change may come from a sharp peak, and is then unreliable.", "Spin–orbit coupling takes the ground state's largest spin moment from 0.27 to 0.18 μB."]}, "run_times": {"this_calculation": ["r²SCAN single point with density of states, with its SCF unconverged, 2 runs (16 atoms, 810-point k-mesh for the density of states, spin-polarised): 38 min (150 k-points) and 3.9 h (392 k-points) on 16 vCPUs (Intel Xeon).", "r²SCAN single point with density of states (16 atoms, 150 k-points, 810-point k-mesh for the density of states, spin-polarised): 64 min on 32 vCPUs (Intel Xeon).", "r²SCAN single point with density of states, out of memory (16 atoms, 392 k-points, 810-point k-mesh for the density of states, spin-polarised): 3 s on 32 vCPUs (AMD EPYC).", "r²SCAN single point with density of states, unfinished (16 atoms, 392 k-points, 810-point k-mesh for the density of states, spin-polarised): 5.0 h on 16 vCPUs (Intel Xeon).", "Together these used 188 vCPU-hours."]}}